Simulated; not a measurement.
{"formula": "TaNbFe", "space_group": "Ima2", "property": "magnetic ordering temperature, exchange couplings and magnons", "method": {"name": "r²SCAN linear response, with a classical Monte Carlo", "program": "The DFT code and UppASD 6.0.2"}, "notes": ["The spins are turned slightly, with all the electrons free to relax, and the energy is mapped on E = −Σ J e·e over pairs of unit vectors, so a positive J favours parallel spins.", "The Curie–Weiss temperature is much rougher than an ordering temperature, and can have the wrong sign where couplings compete.", "A coupling's neighbours are the number of such pairs that an atom of its first site has, on average.", "The values leave out spin–orbit coupling.", "The remaining notes are on the crystal's structure and ground state.", "r²SCAN puts the magnetic metals Cr, Fe and Co too low in energy beside many of their compounds, so one that has been made can seem unstable, most of all where that element is among its competing phases.", "r²SCAN can give a metal moments that are too large, or that the real one lacks, and can choose the wrong order."], "caution": "Some of these results are doubtful; see the notes after them.", "values": {"neel_temperature_K": 606, "mean_field_temperature_K": 796, "curie_weiss_temperature_K": 387, "model_keeps_the_order": true, "magnon_bandwidth_meV": 463, "fastest_magnon_speed_km_per_s": 80, "slowest_magnon_speed_km_per_s": 57, "mean_spins_with_what_they_induce_μB": {"Fe": 1.31}, "chief_couplings": [{"pair": "Fe–Fe", "distance_Å": 2.48, "neighbours": 2, "spins": "parallel", "J_meV": 50.3}, {"pair": "Fe–Fe", "distance_Å": 4.96, "neighbours": 2, "spins": "parallel", "J_meV": 13.3}, {"pair": "Fe–Fe", "distance_Å": 5.03, "neighbours": 8, "spins": "opposed", "J_meV": -5.7}, {"pair": "Fe–Fe", "distance_Å": 6.18, "neighbours": 4, "spins": "parallel", "J_meV": 2.9}, {"pair": "Fe–Fe", "distance_Å": 6.61, "neighbours": 8, "spins": "opposed", "J_meV": -1.1}, {"pair": "Fe–Fe", "distance_Å": 6.66, "neighbours": 8, "spins": "parallel", "J_meV": -0.8}, {"pair": "Fe–Fe", "distance_Å": 7.44, "neighbours": 2, "spins": "parallel", "J_meV": 2.6}]}, "structure": {"cell": {"a": 4.959, "b": 6.185, "c": 6.185}, "sites": [["Ta", "4b", 0.25, 0.1594, 0], ["Nb", "4b", 0.25, 0.6608, 0.1798], ["Fe", "4a", 0, 0, 0.3401]], "relaxed_in": "r²SCAN", "starting_structure": "a calculated one from the Alexandria database"}, "ground_state": {"method": "r²SCAN", "program": "dft", "energy_above_hull_meV_per_atom": 88, "magnetic_order": "antiferromagnetic"}, "notes_on_the_results": {"notes": ["In this calculation it is a metal.", "All of one atom's couplings add up to: Fe +206 meV. In such a sum each counts as positive where it favours this order. The model fades them out between 12 and 24 Å, and each sum is of the faded ones, though the chief couplings are given whole. In the model, parallel spins lie 53 meV per spin above this order, with the structure held.", "In the model this order is stable against every small turn, so no spiral, canting or other order lies lower.", "The magnons are from linear spin-wave theory without anisotropy. The higher magnons would be broadened by the electrons' spin flips.", "The response is on a k-mesh of 500 points, with a smearing of 0.1 eV.", "A metal's distant couplings converge slowly. In our test on 142 metals of up to 16 atoms, by the force theorem, a k-mesh 1.5 times as fine, with the couplings faded out by 36 Å, changed the mean-field temperature by a median 1%. It changed those stiffnesses and magnon speeds that we would give as values by a median 3%, and one in ten by over 14%, and it reversed the order's stability against small turns in 9 of the metals."]}, "run_times": {"this_property": ["r²SCAN single point (12 atoms, 72 k-points, spin-polarised, light settings): 14 s on 4 vCPUs (AMD EPYC).", "r²SCAN single point with exchange couplings (12 atoms, 500 k-points, spin-polarised): 14 min on 16 vCPUs (Intel Xeon).", "UppASD, classical Heisenberg Monte Carlo temperature scan with the model's ground state and spin waves (4 spins and 2,436 couplings per cell, supercells of some thousands of spins): 5.0 min on 4 vCPUs (AMD EPYC).", "Together these used 4.0 vCPU-hours."]}}